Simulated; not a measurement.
{"formula": "Zn3ScAlO6", "space_group": "R3m", "property": "lattice thermal conductivity", "of": {"temperature_K": 600}, "method": {"name": "the phonons' Boltzmann equation with three-phonon, four-phonon and isotope scattering, and wave-like tunnelling between branches, on forces from r²SCAN", "program": "The DFT code, phono3py 4.13 and FourPhonon 1.3, with our own scripts for the force constants", "known_error": "In our test of r²SCAN near 300 K on 44 crystals that are bonded in three dimensions, it lay typically 13% above single crystals' measured values and 50% above polycrystals', and one in ten was off by a factor of 2."}, "notes": ["The crystal is taken as perfectly ordered, and any mixing of its elements on one kind of site, as in a solid solution, would usually lower the conductivity, and greatly if their masses differ widely.", "The conductivity is a mean over directions, for the perfect lattice as it is at 0 K, whether or not that survives to this temperature.", "The force constants were fitted to the forces in 128 randomly displaced supercells, with Born charges found by perturbation theory with r²SCAN.", "The strongest bonds set the cubic forces' share, which says little of a loosely held atom.", "The carriers' medians are weighted by the heat that each mode carries, and that of the free path needn't be the product of the other two. These medians follow whichever modes still carry the heat, so more scattering can raise them.", "The carriers' speed along a direction is only its part that way, and the figures that name no direction are of the mean.", "Branches are counted from the lowest at each wavevector.", "The phonons' mesh has 867 wavevectors, and a listed mode's share of the heat is that of all its equivalent wavevectors together. The modes nearest Γ also stand for the longer waves that the mesh misses, so their shares, and those of the lowest frequencies, depend on the mesh.", "Tunnelling between branches is in the conductivity, and is left out of the shares of the heat and of the medians.", "An element's sites are numbered in the order in which the structure lists them.", "Wavevectors q are in the reciprocal axes of the conventional cell.", "The remaining notes are on the crystal's structure and ground state.", "The gap in r²SCAN is typically 20 to 30% too narrow, by our tests."], "values": {"conductivity_W_per_m_K": 9.5, "conductivity_by_axis_W_per_m_K": {"a": 12, "b": 12, "c": 4.7}, "isotopically_pure_conductivity_W_per_m_K": 9.7, "conductivity_in_100_nm_grains_W_per_m_K": 6.8, "conductivity_by_axis_within_one_100_nm_grain_W_per_m_K": {"a": 8.9, "b": 8.9, "c": 2.7}, "frequency_below_which_heat_is_carried_in_100_nm_grains_cm-1": {"50%": 114, "90%": 313}, "percent_of_heat_by_the_lowest_three_branches_in_100_nm_grains": 39, "lattice_thermal_diffusivity_mm2_per_s": 2.8, "isochoric_heat_capacity_MJ_per_m3_K": 3.43, "heat_carriers": {"median_free_path_nm": 25, "median_speed_km_per_s": 3.2, "median_lifetime_ps": 8.2, "percent_of_heat_capacity_that_carries_half_the_heat": 1.6}, "heat_carriers_along_the_best_direction": {"median_speed_km_per_s": 2.3, "median_lifetime_ps": 6.3, "percent_of_heat_capacity_that_carries_half_the_heat": 1.6}, "heat_carriers_along_the_worst_direction": {"median_speed_km_per_s": 2.8, "median_lifetime_ps": 18, "percent_of_heat_capacity_that_carries_half_the_heat": 0.11}, "frequency_below_which_heat_is_carried_cm-1": {"50%": 85, "90%": 285}, "percent_of_heat_by_frequency_cm-1": {"0 to 50": 26, "50 to 100": 31, "100 to 150": 20, "150 to 200": 6, "200 to 250": 4, "250 to 300": 4, "300 to 350": 4, "over 350": 5}, "percent_of_heat_by_branch": {"1": 20, "2": 18, "3": 12, "4": 6, "5": 10, "6": 4, "7 to 33": 30}, "modes_that_carry_the_most_heat": [{"branch": 3, "at": "q = (1/17, 0, 0)", "equivalent_wavevectors": 6, "frequency_cm-1": 50, "speed_km_per_s": 6.5, "lifetime_ps": 32, "percent_of_heat": 5.7}, {"branch": 2, "at": "q = (1/17, 0, 0)", "equivalent_wavevectors": 6, "frequency_cm-1": 24, "speed_km_per_s": 3.2, "lifetime_ps": 71, "percent_of_heat": 3.1}, {"branch": 1, "at": "q = (1/17, 0, 0)", "equivalent_wavevectors": 6, "frequency_cm-1": 20, "speed_km_per_s": 3.3, "lifetime_ps": 63, "percent_of_heat": 2.8}, {"branch": 5, "at": "q = (0, 0, 1)", "equivalent_wavevectors": 2, "frequency_cm-1": 63, "speed_km_per_s": 7.6, "lifetime_ps": 20, "percent_of_heat": 2.3}, {"branch": 5, "at": "q = (0, 1/17, 1)", "equivalent_wavevectors": 6, "frequency_cm-1": 76, "speed_km_per_s": 6.0, "lifetime_ps": 14, "percent_of_heat": 2.2}, {"branch": 5, "at": "q = (1/17, 0, 1)", "equivalent_wavevectors": 6, "frequency_cm-1": 75, "speed_km_per_s": 6.0, "lifetime_ps": 13, "percent_of_heat": 2.0}, {"branch": 1, "at": "q = (1/17, 0, 1)", "equivalent_wavevectors": 6, "frequency_cm-1": 35, "speed_km_per_s": 2.7, "lifetime_ps": 50, "percent_of_heat": 1.6}, {"branch": 2, "at": "q = (2/17, 1/17, 0)", "equivalent_wavevectors": 12, "frequency_cm-1": 63, "speed_km_per_s": 3.7, "lifetime_ps": 18, "percent_of_heat": 1.5}], "heat_capacity_weighted_anharmonic_linewidth_percent_of_frequency": 2.6, "cubic_forces_at_classical_thermal_displacements_percent_of_harmonic": 25, "four_phonon_percent_of_heat_carrying_phonons_scattering": 14, "tunnelling_percent_of_conductivity": 5}, "structure": {"cell": {"a": 3.216, "c": 41.128}, "sites": [["Zn", "3a", 0, 0, 0], ["Zn", "3a", 0, 0, 0.1242], ["Zn", "3a", 0, 0, 0.5213], ["Sc", "3a", 0, 0, 0.2607], ["Al", "3a", 0, 0, 0.3954], ["O", "3a", 0, 0, 0.0621], ["O", "3a", 0, 0, 0.172], ["O", "3a", 0, 0, 0.3495], ["O", "3a", 0, 0, 0.4413], ["O", "3a", 0, 0, 0.5689], ["O", "3a", 0, 0, 0.9525]], "relaxed_in": "r²SCAN", "starting_structure": "a calculated one, made by putting other elements into a structure from the Materials Project or the Crystallography Open Database and relaxing it with the learned potential PET-OMat"}, "ground_state": {"method": "r²SCAN", "program": "dft", "energy_above_hull_meV_per_atom": 38, "magnetic_order": "none"}, "notes_on_the_results": {"notes": ["The conductivity would be 17% higher without four-phonon scattering, and 1% lower in the relaxation-time approximation.", "Our own correction for the longest sound waves, which phono3py's mesh samples poorly, gives 10% of the conductivity.", "The grains' walls are taken to scatter every phonon. The conductivity in grains includes 0.48 W/(m K) of tunnelling, which was calculated again with the walls' scattering added to the modes' widths. The values by axis within one grain include tunnelling.", "Tunnelling isn't calculated again for the mean values without four-phonon scattering and with one isotope of each element, but is held at 0.48 W/(m K).", "By the fitted force constants, the lowest optical mode at Γ is 62 cm⁻¹, moving the atoms mostly perpendicular to c, with 56% of its kinetic energy on Zn (27% on Zn3 and 17% on Zn1), 24% on O and 15% on Sc; and the lowest mode of the waves that double the cell, at q = (0, 0, 3/2), is 32 cm⁻¹, moving the atoms mostly perpendicular to c, with 64% of its kinetic energy on Zn (28% on Zn2 and 27% on Zn1), 23% on O and 11% on Al. Under 40 cm⁻¹ the fit can be off by tens of cm⁻¹, and can hide a weak instability. A mode can be low because its atoms are heavy, so these shares needn't show which atom is held most loosely.", "A separate calculation of its harmonic spectrum, by frozen waves, found no imaginary mode at its own wavevectors."]}, "run_times": {"this_property": ["Drawing of randomly displaced supercells: 2 s on 4 vCPUs (Intel Xeon).", "r²SCAN single point, 130 runs: from 8 s (33 atoms, 8 k-points) to 30 s (33 atoms, 24 k-points) on 4 vCPUs, summing to 32 min.", "r²SCAN single point, 2 runs (55 atoms, 12 k-points): 9 to 13 s each on 16 vCPUs (AMD EPYC).", "r²SCAN DFPT permittivity and Born charges with their ground state (11 atoms, 169 k-points, further k-points of its own for the field's response): 14 s on 16 vCPUs (AMD EPYC).", "phono3py and FourPhonon, phonon Boltzmann transport with three-phonon scattering and randomly sampled four-phonon processes, after a fit of force constants to given forces (11 atoms, 867 three-phonon q-points): 3.3 min on 16 vCPUs (AMD EPYC).", "Together these used 3.2 vCPU-hours."]}}